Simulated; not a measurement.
{"formula": "V3Ni20B6", "space_group": "Fm-3m", "property": "pair of antisites", "of": {"defect": "Ni and V on each other's sites", "charge": 0}, "method": {"name": "r²SCAN supercell, relaxed in a fixed cell", "program": "dft", "known_error": "It wasn't checked against measurement; in our tests larger cells changed it by up to 0.52 eV, and may change it by more where the two atoms aren't neighbours or leave their sites."}, "notes": ["Two nearby atoms of unlike elements, from among B, Ni and V, were exchanged in a ferromagnetic supercell of 116 atoms that repeats every 10.4 Å, and all atoms were relaxed in the fixed cell.", "An element's sites are numbered in the order in which the structure lists them."], "caution": "The crystal's structure or ground state is in some doubt; see the notes after the results.", "structure": {"cell": {"a": 10.363}, "sites": [["V", "4a", 0, 0, 0], ["V", "8c", 0.25, 0.25, 0.25], ["Ni", "32f", 0.3814, 0.3814, 0.3814], ["Ni", "48h", 0, 0.1701, 0.1701], ["B", "24e", 0.2689, 0, 0]], "relaxed_in": "r²SCAN", "starting_structure": "a calculated one from the Materials Project"}, "values": {"energy_to_exchange_two_nearby_atoms_eV": 0.99}, "ground_state": {"method": "r²SCAN", "program": "dft", "energy_above_hull_meV_per_atom": 0, "magnetic_order": "ferromagnetic", "kind_of_order_is_decided_in_this_method": false}, "notes_on_the_results": {"notes": ["The cheapest pair that stays exchanged is Ni2–V1 (2.49 Å), whose exchange takes 0.99 eV.", "The mean distance to the atoms that were nearest to each site goes from 2.04 to 2.17 Å with V on Ni2's site (2 B) and from 2.59 to 2.59 Å with Ni on V1's site (1 V, 11 Ni and 6 B, which end at 2.42 to 2.92 Å).", "The exchanged atoms' moments: V +0.5 μB, against +0.0 on its own site. Each is counted in a sphere whose size follows the atom's shortest bond, so part of a change can come from that. It has a net moment of 1.58 μB.", "A learned potential (PET-OMat) gave DFT its first guesses, and found no other low minimum by pushing the atoms around this pair, leaving aside any in which it goes back. Also relaxed: Ni1–V2 (2.36 Å), 0.22 eV higher; Ni1–V1 (4.32 Å), 0.42 eV higher; Ni2–V2 (2.84 Å), 0.52 eV higher. That comparison is only on the relaxation's coarser k-points. B–Ni1 (2.09 Å), B–Ni1 (4.42 Å) and B–Ni1 (4.02 Å) don't count, since on relaxing one of the two atoms goes back to its own site, or to another site of its element, or a like atom takes the site that it left. Further pairs were relaxed only with that potential, which puts B–V2 (3.67 Å), B–Ni2 (2.04 Å) and B–V1 (2.79 Å) higher, though it can misrank them.", "The remaining notes are on the crystal's structure and ground state.", "The magnetic order is undecided, since the lowest states are too close to rank with confidence. DFT often gives a metal weak moments that the real one lacks, so this one's may not be real."]}, "run_times": {"this_property": ["Choice of a supercell, 2 runs: 2 s each on 16 vCPUs (AMD EPYC).", "The learned potential PET-OMat, relaxations of a supercell with an antisite pair, 2 runs (116 atoms): 78 s (8 defect positions) and 3.4 min (2 defect positions) on 16 vCPUs (AMD EPYC).", "r²SCAN relaxation in a fixed cell, 10 runs (116 atoms, 3×3×3 k-mesh, spin-polarised): from 6.9 min (5 steps) to 68 min (24 steps) on 16 vCPUs (AMD EPYC), summing to 4.2 h.", "r²SCAN single point, 25 runs (spin-polarised): from 46 s (29 atoms, 8×8×8 k-mesh) to 27 min (116 atoms, 128 k-points) on 16 vCPUs (AMD EPYC), summing to 4.3 h.", "r²SCAN single point, 2 runs (29 atoms, 108 k-points, spin-polarised): 52 to 54 s each on 4 vCPUs (AMD EPYC).", "Together these used 139 vCPU-hours.", "Its runs, timed or not, include those on the perfect crystal."]}}